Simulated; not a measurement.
{"formula": "Ag4AlF7", "space_group": "C2/m", "property": "elastic stiffness", "method": {"name": "r²SCAN, from the stresses under strains of about 1% with the atoms relaxed, at 0 K", "program": "dft", "known_error": "In our tests of r²SCAN on semiconductors and insulators without moments, the bulk modulus was typically 6% from the measured one (167 crystals), and the shear modulus 4%, mostly too high (57)."}, "notes": ["The constants are the independent ones, in Voigt's notation, with x along a and y in the plane of a and b.", "The remaining notes are on the crystal's structure and ground state.", "r²SCAN puts Cu's and Ag's filled d levels too high, so such a compound's gap is typically 1 to 2 eV too narrow, and can close."], "values": {"bulk_modulus_GPa": null, "shear_modulus_GPa": null, "young_modulus_GPa": null, "poisson_ratio": null, "elastically_stable": false, "elastic_constants_GPa": {"C11": 64.0, "C12": 62.0, "C13": 45.7, "C22": 144, "C23": 68.2, "C33": 64.8, "C44": 17.8, "C55": 8.2, "C66": -1.7, "C15": -2.4, "C25": -5.8, "C35": -13.4, "C46": -2.9}, "density_g_per_cm3": 5.87}, "structure": {"cell": {"a": 16.901, "b": 3.755, "c": 5.454, "beta": 104.97}, "sites": [["Ag", "4i", 0.3061, 0, 0.817], ["Ag", "4i", 0.4108, 0, 0.4538], ["Al", "2a", 0, 0, 0], ["F", "2b", 0, 0.5, 0], ["F", "4i", 0.0581, 0, 0.7716], ["F", "4i", 0.0933, 0, 0.2485], ["F", "4i", 0.274, 0, 0.2447]], "relaxed_in": "r²SCAN", "starting_structure": "a calculated one from the Alexandria database"}, "ground_state": {"method": "r²SCAN", "program": "dft", "energy_above_hull_meV_per_atom": 47, "magnetic_order": "none"}, "notes_on_the_results": {"notes": ["The crystal is mechanically unstable, and has no moduli: a strain in the proportions ε₄ = 0.1, ε₆ = 1 lowers its energy."]}, "run_times": {"this_property": ["r²SCAN relaxation in a fixed cell for the elastic constants, 9 runs (12 atoms, 120 k-points): from 9 s to 22 s (both of those: 5 steps) on 16 vCPUs (AMD EPYC), summing to 1.9 min."]}}